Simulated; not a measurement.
{"formula": "InSnICl2", "space_group": "P1", "property": "band gap", "method": {"name": "HSE06, without phonons or spin–orbit coupling, but for the values that name the coupling", "program": "dft", "known_error": "In our tests on 31 oxides and halides of Zn, Cd, Ga, In, Ge, Sn or Sb, HSE06's gap was nearly always narrower than the measured one, by 0.55 eV on average."}, "notes": ["HSE06's band edges were sought on its k-mesh, at points where the ground state's bands lie at or near their edges, and where its own levels pointed to a narrower gap. So a place that symmetry doesn't fix is usually taken from those bands, and is only rough.", "The change that spin–orbit coupling makes to the gap is from HSE06 made self-consistent with it.", "If this is a halide perovskite, its gap with the coupling is far too narrow: in our tests by 0.5 eV with germanium, and in static cubic cells by 1.1 to 2.1 with tin and 1.5 with lead.", "Coordinates of k are in the reciprocal axes of the conventional cell."], "caution": "The crystal's structure or ground state is in some doubt; see the notes after the results.", "values": {"band_gap_eV": 2.63, "gap_type": "indirect", "valence_top_at": "near k = (0.49, 0.39, 0.25)", "conduction_bottom_at": "zone-boundary point k = (0.5, 0.5, 0)", "least_direct_gap_eV": 2.85, "least_direct_gap_at": "near k = (0.5, 0.44, 0.22)", "band_gap_with_spin_orbit_eV": 2.46, "least_direct_gap_with_spin_orbit_eV": 2.6}, "structure": {"cell": {"a": 5.546, "b": 5.531, "c": 6.247, "alpha": 69, "beta": 106.78, "gamma": 85.41}, "sites": [["In", "1a", 0, 0, 0], ["Sn", "1a", 0.5484, 0.2451, 0.4027], ["I", "1a", 0.3137, 0.4915, 0.869], ["Cl", "1a", 0.5463, 0.7987, 0.3291], ["Cl", "1a", 1.006, 0.2336, 0.3576]], "relaxed_in": "r²SCAN+rVV10", "starting_structure": "a calculated one, made by putting other elements into a structure from the Materials Project or the Crystallography Open Database and relaxing it with the learned potential PET-OMat"}, "ground_state": {"method": "r²SCAN+rVV10", "program": "dft", "energy_above_hull_meV_per_atom": 81, "band_gap_eV": 2.21, "band_gap_with_spin_orbit_eV": 2.09, "magnetic_order": "none"}, "notes_on_the_results": {"notes": ["The remaining notes are on the crystal's structure and ground state.", "The crystal's relaxation moved far from the starting structure."]}, "run_times": {"this_property": ["HSE06 single point with band energies, 2 runs (5 atoms): 14 s (3×3×3 k-mesh, bands at 5 k-points) and 30 s (4×4×4 k-mesh, bands at 4 k-points) on 16 vCPUs (Intel Xeon).", "HSE06+SOC single point with band energies (5 atoms, 3×3×3 k-mesh, bands at 5 k-points): 2.1 min on 16 vCPUs (Intel Xeon).", "Together these used 45 vCPU-minutes."]}}